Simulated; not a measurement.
{"formula": "Fe2Ge", "space_group": "I4/mmm", "property": "plasma frequency and Fermi velocity", "method": {"name": "r²SCAN", "program": "The DFT code and BoltzTraP2 26.3.1", "known_error": "In our tests on 28 metals, its plasma frequencies missed the measured ones by 13% in the median and were mostly too high, most of all in the magnets Fe and FeSn, at 1.7 and 2.6 times the measured."}, "notes": ["BoltzTraP2 interpolated the bands from 444 irreducible k-points. The sums over the Fermi surface are at 300 K, without spin–orbit coupling. The plasma frequency is Drude's, unscreened. All electrons are taken to have one mean free path λ, which isn't calculated. Correlations that make electrons heavier are left out.", "These are the figures of the magnetic order that is given, and can change much with that order.", "The remaining notes are on the crystal's structure and ground state.", "r²SCAN puts the magnetic metals Cr, Fe and Co too low in energy beside many of their compounds, so one that has been made can seem unstable, most of all where that element is among its competing phases.", "r²SCAN can give a metal moments that are too large, or that the real one lacks, and can choose the wrong order."], "values": {"plasma_frequency_eV": 6.41, "rms_fermi_velocity_1e5_m_per_s": 5.78, "resistivity_times_mean_free_path_1e-16_ohm_m2": 8.27, "lowest_plasma_frequency_eV": 6.3, "highest_plasma_frequency_eV": 6.62, "resistivity_times_mean_free_path_along_best_axis_1e-16_ohm_m2": 7.81, "resistivity_times_mean_free_path_along_worst_axis_1e-16_ohm_m2": 8.52, "spin_polarisation_of_current_percent": 41}, "structure": {"cell": {"a": 3.133, "c": 7.755}, "sites": [["Fe", "4e", 0, 0, 0.3303], ["Ge", "2a", 0, 0, 0]], "relaxed_in": "r²SCAN", "starting_structure": "a calculated one from the Alexandria database"}, "ground_state": {"method": "r²SCAN", "program": "dft", "energy_above_hull_meV_per_atom": 86, "magnetic_order": "ferromagnetic"}, "notes_on_the_results": {"notes": ["The plasma frequency is 6.30 eV in the ab plane and 6.62 along c, with a root mean square of 6.41.", "The resistivity times λ is 8.52 × 10⁻¹⁶ Ω m² in the ab plane and 7.81 along c, with a harmonic mean of 8.27.", "The mean plasma frequency is 5.38 eV for the majority spin and 3.48 eV for the minority spin, which add in squares. In these sums the two spins have 0.15 and 0.45 states per eV and atom, with root-mean-square velocities of 9.70 and 3.62 × 10⁵ m/s. With one relaxation time, the current's spin polarisation is 41%, in favour of the majority spin."]}, "run_times": {"this_property": ["r²SCAN single point with band energies, 3 runs (3 atoms, 5,400 k-points, spin-polarised): from 18 s (bands at 180 k-points) to 32 s (bands at 444 k-points) on 4 vCPUs, summing to 75 s.", "BoltzTraP2, band interpolation and Boltzmann transport, 2 runs (3 atoms, 7 bands): 13 s (180 irreducible k-points) and 16 s (444 irreducible k-points) on 4 vCPUs (AMD EPYC).", "Together these used 6.9 vCPU-minutes."]}}